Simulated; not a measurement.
{"formula": "Hf2AlB6", "space_group": "P6/mmm", "property": "relaxed structure and formation energy", "method": {"name": "r²SCAN", "program": "dft", "known_error": "On alloys and other crystals with few anions or none in our tests, it missed measured formation enthalpies by 0.05 eV per atom and volumes by 1.5% on average. Its competing phases and elements may have used any of our builds. Put on one zero, their energies agreed within 0.13 meV per atom in nine of ten, but about one magnetic run in fifty ended in another state."}, "notes": ["A learned potential took the relaxation's first steps, and DFT finished it. No distortion of lower symmetry was looked for, except any that an order of spins or orbitals brings, so the crystal may be unstable against one.", "The values with spin–orbit coupling rest on a further run, with no atom moved. All the others leave it out.", "The hull is built from a list of measured and predicted phases of these elements, in the same method. Most of those were relaxed by a learned potential and then loosely by DFT, which in a few left the potential's cell as it was.", "In our tests the cohesive energies of 22 transition metals missed by 0.4 eV per atom on average, and a compound carries its elements' errors in proportion.", "The states at the Fermi level are averaged over about 0.1 eV.", "The formation energy is relative to hcp Hf, fcc Al and α-rhombohedral B.", "Our list of phases has no other structure of this formula, so none was compared."], "structure": {"cell": {"a": 5.353, "c": 3.419}, "sites": [["Hf", "2c", "1/3", "2/3", 0], ["Al", "1a", 0, 0, 0], ["B", "6k", 0.3299, 0, 0.5]], "relaxed_in": "r²SCAN", "before_relaxation": {"source": "a calculated one from the Alexandria database", "space_group": "P6/mmm", "cell": {"a": 5.375, "c": 3.422}, "sites": [["Hf", "2c", "1/3", "2/3", 0], ["Al", "1a", 0, 0, 0], ["B", "6k", 0.33, 0, 0.5]]}}, "values": {"formation_energy_eV_per_atom": -0.659, "energy_above_hull_meV_per_atom": 75, "cohesive_energy_eV_per_atom": 6.6, "band_gap_eV": 0.0, "states_at_fermi_level_per_eV_per_atom": 0.15, "unenhanced_sommerfeld_coefficient_mJ_per_K2_per_mol_of_atoms": 0.35, "density_g_per_cm3": 8.78, "volume_Å3_per_atom": 9.43, "magnetic_order": "none", "formation_energy_with_spin_orbit_eV_per_atom": -0.659, "band_gap_with_spin_orbit_eV": 0.0, "states_at_fermi_level_with_spin_orbit_per_eV_per_atom": 0.15, "dimensions_of_bonding": 3, "is_polar": false, "nearest_neighbours_Å": {"B–B": 1.77, "Al–B": 2.46, "Hf–B": 2.48}, "neighbours": {"Hf": "12 B at 2.48 Å, 5 Hf (3 at 3.09 and 2 at 3.42 Å) and 3 Al at 3.09 Å", "Al": "12 B at 2.46 Å and 6 Hf at 3.09 Å", "B": "3 B (2 at 1.77 and 1 at 1.82 Å), 2 Al at 2.46 Å and 4 Hf at 2.48 Å"}, "shortest_distances_of_other_pairs_Å": {"Al–Al": 3.42}, "lowest_mixture_of_other_formulas": [{"formula": "HfB2", "space_group": "P6/mmm", "share_of_atoms": 0.667, "formation_energy_eV_per_atom": -1.07, "structure_is_from": "the Materials Project"}, {"formula": "Al23B50", "space_group": "P-1", "share_of_atoms": 0.324, "formation_energy_eV_per_atom": -0.065, "structure_is_from": "the Materials Project"}, {"formula": "Al", "share_of_atoms": 0.009}], "energy_above_that_mixture_meV_per_atom": 75}, "notes_on_the_results": {"notes": ["No moments survive from a start with parallel spins."]}, "run_times": {"relaxation_and_ground_state": ["The learned potential PET-MAD, first guess at the structure, which DFT may not use (9 atoms): 10 s on 4 vCPUs (AMD EPYC).", "r²SCAN single point, 4 runs (9 atoms): from 10 s (175 k-points, spin-polarised) to 16 s (1,215 k-points) on 4 vCPUs (Intel Xeon), summing to 49 s.", "r²SCAN relaxation (9 atoms, 539 k-points, 6 steps): 14 s on 4 vCPUs (Intel Xeon).", "r²SCAN relaxation (9 atoms, 1,215 k-points, 4 steps): 6 s on 16 vCPUs (Intel Xeon).", "r²SCAN single point with band energies (9 atoms, 768 k-points, bands at 204 k-points): 20 s on 4 vCPUs (Intel Xeon).", "r²SCAN single point with density of states (9 atoms, 324 k-points, 2,592-point k-mesh for the density of states): 17 s on 4 vCPUs (Intel Xeon).", "r²SCAN+SOC single point with density of states (9 atoms, 324 k-points, 2,592-point k-mesh for the density of states): 22 s on 16 vCPUs (Intel Xeon).", "Together these used 15 vCPU-minutes."]}}